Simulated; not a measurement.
{"formula": "Y3Rh8In", "space_group": "R3m", "property": "optical response and colour of a metal", "method": {"name": "r²SCAN", "program": "dft", "known_error": "In our tests on 21 metals, its reflectance near 633 nm missed the measured one by 4 percentage points in the median, but by 19 to 28 in copper, TiN and AuAl₂, and in an earlier test by 38 in VN."}, "notes": ["The spectrum is that of independent particles, without local fields or spin–orbit coupling. The free electrons' damping isn't calculated, but taken as 0.1 eV. The transitions between bands are smeared by 0.1 eV, and their lifetimes, which would smooth peaks and dips, are left out.", "A reflectance is a flat surface's at normal incidence, and the colour is that of its mirror reflection in daylight. They and ε are means over polarisations. The film is free-standing and has that mean ε, and the sunlight is AM1.5G. The sphere is far smaller than the wavelength, and a value for a range is a mean over photon energy.", "The lowest plasmon is taken as the first energy at which ε₁ rises through zero with an ε₂ under 2, or under 5 if that zero is sharp. The strongest peak of energy loss can lie far higher. Over 8 eV ε₁ often grazes zero, so the plasmon can be many eV wide, and another zero could have counted. Its energy hasn't been tested against measurement."], "values": {"unscreened_plasma_energy_of_free_electrons_eV": 3.16, "least_unscreened_plasma_energy_over_polarisations_eV": 2.9, "polarisation_of_plasmon_and_onset": "across c", "lowest_plasmon_eV": 10.1, "interband_onset_eV": null, "reflectance_percent": {"450 nm": 58, "550 nm": 67, "633 nm": 70, "650 nm": 70}, "permittivity_at_633_nm": {"ε1": -15, "ε2": 31}, "interband_ε2": {"0.5 eV": 93, "0.75 eV": 71, "1 eV": 57, "1.25 eV": 42, "1.5 eV": 42, "2 eV": 29, "3 eV": 13, "5 eV": 7.7}, "plasmonic_quality_−ε1/ε2_at_633_nm": 0.49, "colour_CIELAB": {"L*": 86, "a*": 0, "b*": 8, "C*": 8}, "sunlight_absorbed_by_an_opaque_piece_percent": 33, "daylight_through_a_10_nm_film_percent": 19, "width_of_hyperbolic_range_eV": 0.0, "absorption_of_a_small_sphere_in_water_um2_per_um3": {"400 to 700 nm": 15, "700 to 1350 nm": 3.3}, "mean_interband_ε2_from_800_to_2500_nm": 58}, "structure": {"cell": {"a": 5.272, "c": 25.86}, "sites": [["Y", "3a", 0, 0, 0], ["Y", "3a", 0, 0, 0.1277], ["Y", "3a", 0, 0, 0.5075], ["Rh", "3a", 0, 0, 0.3154], ["Rh", "3a", 0, 0, 0.8155], ["Rh", "9b", 0.1672, 0.8328, 0.3986], ["Rh", "9b", 0.167, 0.833, 0.8996], ["In", "3a", 0, 0, 0.63]], "relaxed_in": "r²SCAN", "starting_structure": "a calculated one from the Alexandria database"}, "ground_state": {"method": "r²SCAN", "program": "dft", "energy_above_hull_meV_per_atom": 30, "magnetic_order": "none"}, "notes_on_the_results": {"notes": ["The free electrons' plasma energy is 3.16 eV (3.3 across c and 2.9 along c). The plasmon is given for light polarised across c, where the crystal conducts best. With the transitions between bands, the lowest plasmon lies at 10.10 eV, where that polarisation's ε₁ rises through zero and ε₂, with the free electrons' part, is 1.4.", "For light polarised across c, the ε₂ of the transitions between bands is already over 1 at 0.3 eV, the lowest energy that is looked at, so no onset is given. A clear window, in which it stays under 1 just above the plasmon, is looked for only where the plasmon lies under 5 eV.", "The absorption of a small sphere of it in water has no strong, clear peak between 0.5 and 5 eV, but rises to 69 μm² per μm³ by 5 eV. The sphere's plasmon needs ε₁ near −3.5 and a small ε₂."]}, "run_times": {"this_property": ["r²SCAN single point with independent-particle optics (12 atoms, 256 k-points, 210 bands, k·p interpolation between the k-points): 3.1 min on 4 vCPUs (AMD EPYC)."]}}